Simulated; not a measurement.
{"formula": "HfZrO4", "space_group": "P4/nbm", "property": "band gap under pressure", "method": {"name": "r²SCAN, from cells of slightly less and more volume with the shape and atoms relaxed, at 0 K", "program": "dft", "known_error": "In our tests of r²SCAN on nine mostly stiff crystals without moments, the gap's dE/d ln V was on average 1.0 eV from the measured one and its dE/dP 7 meV per GPa, though a soft crystal's error per GPa can be many times that."}, "notes": ["The slopes leave out spin–orbit coupling, which can change them.", "The remaining notes are on the crystal's structure and ground state.", "The gap in r²SCAN is typically 20 to 30% too narrow, by our tests."], "caution": "Some of these results are doubtful; see the notes after them.", "structure": {"origin_choice": 2, "cell": {"a": 5.111, "c": 5.081}, "sites": [["Hf", "2a", 0.25, 0.25, 0], ["Zr", "2d", 0.75, 0.25, 0.5], ["O", "8m", 0.0308, 0.9692, 0.243]], "relaxed_in": "r²SCAN", "starting_structure": "a calculated one from the Alexandria database"}, "values": {"gap_slope_with_pressure_meV_per_GPa": null, "gap_slope_with_log_volume_eV": null, "least_direct_gap_slope_with_log_volume_eV": null, "hydrostatic_bulk_modulus_GPa": 227}, "ground_state": {"method": "r²SCAN", "program": "dft", "energy_above_hull_meV_per_atom": 49, "band_gap_eV": 4.4, "band_gap_with_spin_orbit_eV": 4.4, "magnetic_order": "none"}, "notes_on_the_results": {"notes": ["With 2% less and more volume (steps of 0.02 in ln V), and the shape and atoms relaxed, the pressure changes by +4.74 and −4.34 GPa, which is a bulk modulus of 227 GPa. Each 1% of volume changes a by 0.35% and c by 0.29%.", "The r²SCAN gap changes by +50 meV when squeezed and by −64 meV when stretched. Those make no single slope. The squeezed side alone gives a dE/d ln V of −2.49 eV and the stretched side −3.20, and neither counts as a result.", "The least direct gap changes by +12 meV when squeezed and by −64 meV when stretched. Those make no single slope. The squeezed side alone gives a dE/d ln V of −0.59 eV and the stretched side −3.22, and neither counts as a result.", "A small strain leads to a lower energy, so the structure may be unstable, and these results are for it with its symmetry kept.", "The remaining notes are on the crystal's structure and ground state.", "Another structure of this formula, one from the Materials Project in space group I4_1md, lies 11 meV per atom below the crystal."]}, "run_times": {"this_property": ["r²SCAN relaxation in a fixed cell, 2 runs (12 atoms, 250 k-points, 2 steps): 14 to 19 s each on 4 vCPUs (AMD EPYC).", "r²SCAN relaxation in a fixed cell, 3 runs (12 atoms, 250 k-points): from 8 s (1 step) to 12 s (4 steps) on 16 vCPUs (AMD EPYC), summing to 31 s.", "r²SCAN single point with band energies, 3 runs (12 atoms, 5×5×5 k-mesh, bands at 27 k-points): 8 to 9 s each on 4 vCPUs (AMD EPYC), summing to 25 s.", "Together these used 12 vCPU-minutes."]}}